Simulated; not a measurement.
{"formula": "CrVS4", "space_group": "P-6m2", "property": "surface energy and work function", "of": {"face": "(0 0 0 1)", "terminations": ["S, with Cr at 1.44 Å beneath it as cut", "S, with V at 1.49 Å beneath it as cut"]}, "method": {"name": "r²SCAN+rVV10 on a slab", "program": "dft", "known_error": "In our r²SCAN tests on four faces of Fe and Ni, work functions were 0.25 to 1.0 eV too low, and Fe's mean surface energy matched measurement; other magnets' are untested."}, "notes": ["The slab was started in the crystal's magnetic order, and no other was tried at the face.", "The surface stress is rough: in our test on one face of a metal, it went from 0.8 to 1.9 N/m with the mesh and the thickness.", "Layers, chains or molecules can stay where they began, with forces under the limit, so the outer atoms' moves are unsure.", "The moments are sizes, for each element's outermost atoms, however deep those lie. Each is within a sphere whose radius is about 0.4 of its atom's shortest bond, so a change in that bond at the face changes the value by that alone.", "The cut breaks no bond between nearest neighbours.", "The slab's two sides differ, so its energy and stress are their means, and any pair of numbers is in the order of the terminations.", "The slab is bare and stoichiometric. A learned potential (PET-OMat) chose its cut, and r²SCAN+rVV10 relaxed it from the crystal's own positions, with its middle held. A reconstruction may have been missed, and no other thickness was tried.", "The remaining notes are on the crystal's structure and ground state.", "r²SCAN+rVV10 can choose the wrong magnetic order, or give one to a crystal that really has none."], "caution": "Some of these results are doubtful; see the notes after them.", "values": {"mean_surface_energy_J_per_m2": 0.18, "cleavage_energy_meV_per_A2": 23.0, "work_function_eV": null, "mean_tensile_surface_stress_averaged_over_directions_N_per_m": 0.0, "outer_atoms_move_out_from_slab_middle_A": [{"S": 0.0}, {"S": 0.0}], "moment_within_spheres_of_topmost_atoms_μB": [{"Cr": 1.64, "V": 0.9}, {"Cr": 1.64, "V": 0.9}], "their_moment_within_spheres_in_the_crystal_μB": [{"Cr": 1.63, "V": 0.9}, {"Cr": 1.63, "V": 0.9}]}, "structure": {"cell": {"a": 3.147, "c": 12.162}, "sites": [["Cr", "1a", 0, 0, 0], ["V", "1d", "1/3", "2/3", 0.5], ["S", "2g", 0, 0, 0.3777], ["S", "2h", "1/3", "2/3", 0.1188]], "relaxed_in": "r²SCAN+rVV10", "starting_structure": "a guess, made by putting other elements into another crystal's structure, and relaxing or resizing it with learned potentials", "slab": {"atoms": 24, "thickness_A": 12.2, "surface_cell": {"a": 5.44, "b": 6.31, "gamma": 90.0}}}, "ground_state": {"method": "r²SCAN+rVV10", "program": "dft", "energy_above_hull_meV_per_atom": 103, "magnetic_order": "ferrimagnetic"}, "notes_on_the_results": {"notes": ["The crystal has next to no gap, but the slab has one of 0.28 eV, and its Fermi level is taken at the middle of that. So its levels are unreliable, and aren't given as values.", "Another cut of this face gives 0.18 J/m², as the mean of its two sides.", "The remaining notes are on the crystal's structure and ground state.", "The crystal's relaxation began in space group P3m1 with 6 atoms in the primitive cell, and ended within 0.03 Å of the higher symmetry of space group P-6m2.", "In its magnetic order, a distortion strains the crystal by up to 0.2% and shifts atoms by up to 0.01 Å, which is averaged out in the structure that is given.", "Calculated moments can open a gap as narrow as this crystal's in one that is really a metal, as r²SCAN's do in TaSe₂, though a real gap may also be wider."]}, "run_times": {"this_property": ["The learned potential PET-OMat, first guess at the structure, which DFT may not use (24 atoms): 12 s on 4 vCPUs (AMD EPYC).", "The learned potential PET-OMat, screening and relaxations of candidate slabs, 2 runs: 4.2 min (at most 96 atoms, 7 faces) and 5.5 min (at most 200 atoms, 4 faces) on 16 vCPUs.", "r²SCAN+rVV10 relaxation in a fixed cell, 2 runs (24 atoms, 42 k-points, spin-polarised, cell with vacuum, 2 steps): 34 s each on 16 vCPUs (AMD EPYC).", "r²SCAN+rVV10 single point, 3 runs (24 atoms, spin-polarised): from 35 s (90 k-points, cell with vacuum) to 2.3 min (540 k-points) on 16 vCPUs (AMD EPYC), summing to 3.7 min.", "r²SCAN+rVV10 single point with band energies, 2 runs (24 atoms, 90 k-points, bands at 22 k-points, spin-polarised, cell with vacuum): 67 s to 1.7 min each on 16 vCPUs (AMD EPYC).", "Together these used 4.6 vCPU-hours.", "These runs were for 2 cuts of its faces together."]}}